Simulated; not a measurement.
{"formula": "CsErGeTe3", "space_group": "P2_1/m", "property": "band gap", "method": {"name": "HSE06, without phonons or spin–orbit coupling, but for the values that name the coupling", "program": "our DFT code", "known_error": "In our tests on six semiconductors with 4f electrons in the core, HSE06's gap was narrower than the measured one, mostly an edge of absorption, by 0.35 eV on average and by up to 0.6."}, "notes": ["HSE06's band edges were sought on its k-mesh, at points where the ground state's bands lie at or near their edges, and where its own levels pointed to a narrower gap. So a place that symmetry doesn't fix is usually taken from those bands, and is only rough.", "Real 4f levels can lie within the gap, and absorb light below it.", "Coordinates of k are in the reciprocal axes of the conventional cell.", "The remaining notes are on the crystal's structure and ground state.", "Er is calculated as trivalent, with its 4f electrons held in the core, so their moment and levels are left out. Its PAW file is pslibrary's, regenerated with an added f projector that was set by agreement with VASP.", "The ground state's values with spin–orbit coupling are our DFT code's without it, plus the changes that VASP finds in r²SCAN, since our DFT code can't add it with our PAW files that hold 4f electrons in the core."], "caution": "The crystal's structure or ground state is in some doubt; see the notes after the results.", "values": {"band_gap_eV": 1.17, "gap_type": "indirect", "valence_top_at": "near k = (0, 0.09, 0)", "conduction_bottom_at": "zone-boundary point k = (0, 0, 0.5)", "least_direct_gap_eV": 1.25, "least_direct_gap_at": "zone-boundary point k = (0, 0, 0.5)", "band_gap_with_spin_orbit_eV": 0.98, "least_direct_gap_with_spin_orbit_eV": 1.05}, "structure": {"cell": {"a": 9.591, "b": 4.26, "c": 12.087, "beta": 113.64}, "sites": [["Cs", "2e", 0.2288, 0.25, 0.2786], ["Er", "2e", 0.6279, 0.25, 0.1579], ["Ge", "2e", 0.1176, 0.25, 0.5511], ["Te", "2e", 0.1232, 0.25, 0.7732], ["Te", "2e", 0.6145, 0.25, 0.9043], ["Te", "2e", 0.6762, 0.25, 0.4256]], "relaxed_in": "r²SCAN+rVV10", "starting_structure": "a calculated one from the Alexandria database"}, "ground_state": {"method": "r²SCAN+rVV10", "program": "our DFT code", "energy_above_hull_meV_per_atom": 6, "band_gap_eV": 0.88, "band_gap_with_spin_orbit_eV": 0.69, "magnetic_order_without_4f_moments": "none"}, "notes_on_the_results": {"notes": ["The gap with spin–orbit coupling is HSE06's, less the 0.19 eV that the coupling takes from the gap in VASP's r²SCAN on this structure. That is only an estimate, and may be too wide, since VASP's band edges weren't searched for. The least direct gap with it is estimated in the same way. The coupling can't be added in our DFT code, since our PAW files with 4f electrons in the core are only scalar-relativistic.", "The remaining notes are on the crystal's structure and ground state.", "The ground state's band edges weren't searched for again with spin–orbit coupling, so its gap with that may be too wide."]}, "run_times": {"this_property": ["Our DFT code, HSE06 single point with band energies (12 atoms, 48 k-points, bands at 4 k-points): 7.4 min on 32 vCPUs (Intel Xeon)."]}}